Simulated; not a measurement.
{"formula": "ScHf2Zr4Ti", "space_group": "P4/mmm", "property": "electric field gradients and quadrupole couplings", "method": {"name": "r²SCAN", "program": "dft", "known_error": "In our tests on 74 crystals, 83 quadrupole couplings of various elements lay typically 10% from the measured ones, and within 25% four times in five, though small ones can be far off."}, "notes": ["The gradients are for atoms at rest. Vzz is the tensor's principal value of largest size. A coupling is the size of eQVzz/h, for the isotope's tabulated quadrupole moment Q (Stone, IAEA, INDC(NDS)-0833, 2021). A site's number counts its element's sites in the structure's order.", "Spin–orbit coupling is left out, which can move the gradients at and beside Hf. In our tests it moved some heavy elements' by next to nothing, and Bi's in Bi₂Se₃ by over half."], "caution": "Some of these results are doubtful; see the notes after them.", "values": {"sites": {"Sc": {"Vzz_1e21_V_per_m2": 1.27, "asymmetry": 0.0, "Vzz_axis": "along c", "isotope": "45Sc", "quadrupole_coupling_size_MHz": 6.73, "highest_NQR_line_MHz": 1.44}, "Hf1": {"Vzz_1e21_V_per_m2": 3.46, "asymmetry": 0.0, "isotope": "177Hf", "quadrupole_coupling_size_MHz": 282, "highest_NQR_line_MHz": 60.4}, "Hf2": {"Vzz_1e21_V_per_m2": -2.46, "asymmetry": 0.0, "isotope": "177Hf", "quadrupole_coupling_size_MHz": 201, "highest_NQR_line_MHz": 43.0}, "Zr": {"Vzz_1e21_V_per_m2": 2.23, "asymmetry": 0.58, "isotope": "91Zr", "quadrupole_coupling_size_MHz": 9.48, "highest_NQR_line_MHz": 2.69}, "Ti": {"Vzz_1e21_V_per_m2": 0.72, "asymmetry": 0.0, "isotope": "49Ti", "quadrupole_coupling_size_MHz": 4.33, "highest_NQR_line_MHz": 0.928}}}, "structure": {"cell": {"a": 4.471, "c": 8.949}, "sites": [["Sc", "1a", 0, 0, 0], ["Hf", "1b", 0, 0, 0.5], ["Hf", "1c", 0.5, 0.5, 0], ["Zr", "4i", 0, 0.5, 0.2574], ["Ti", "1d", 0.5, 0.5, 0.5]], "relaxed_in": "r²SCAN", "starting_structure": "a calculated one from the Alexandria database"}, "ground_state": {"method": "r²SCAN", "program": "dft", "energy_above_hull_meV_per_atom": 117, "magnetic_order": "none"}, "notes_on_the_results": {"notes": ["At Hf1, Hf2, Zr and Ti, a coarser mesh of k-points may change the gradient by up to a quarter, or by 0.04 × 10²¹ V/m² where it is small."]}, "run_times": {"this_property": ["r²SCAN single point with electric field gradients (8 atoms, 2,250 k-points): 17 s on 16 vCPUs (AMD EPYC).", "r²SCAN single point with electric field gradients (8 atoms, 980 k-points): 51 s on 4 vCPUs (Intel Xeon).", "Together these used 7.9 vCPU-minutes."]}}